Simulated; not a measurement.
{"step": "Si–Si + NH₃ → Si–NH₂ + H–Si", "site": "a vacancy of O", "place": "2.5 Å into the amorphous SiO₂ from interface 1, monolayer MoS₂ under amorphous SiO₂", "stack": "amorphous SiO₂ on monolayer MoS₂", "series": ["the reactions of one O vacancy (at O149, a vacancy of O) in a stack of amorphous SiO₂ on monolayer MoS₂, by the reagent"], "model": "The clean cell has 183 atoms and is 12.7 × 11.0 Å in the plane. It repeats 6 Å of monolayer MoS₂ and 16 Å of amorphous SiO₂, with no vacuum. The periodic stack alternates unstrained monolayer MoS₂ with amorphous SiO₂, whose outermost O atoms are 14 Å apart, across van der Waals gaps. The oxide's faces have 2.9 hydroxyl groups per nm². The oxide was melted and quenched alone, between flat walls, on the learned potential NEP89, and then annealed on the learned potential PET-MAD, while a restraint kept the film from polarising along the normal. This one was chosen from 8 that r²SCAN+rVV10 relaxed, by their energies, gaps, built-in fields and odd coordinations. r²SCAN+rVV10 aged it by keeping whichever of 84 local disturbances lowered it, and relaxed its atoms and its period. It is one model of many possible local structures.", "method": "Plane-wave PAW DFT in our DFT code, with waves that fade out about a cutoff of 510 eV and end at 561, the one k-point (¼, ¼, ¼) and 0.01 eV of Gaussian smearing. A model of springs sketched routes for this step, with its possible partners and the sides from which they meet. PET-MAD and another learned potential followed those, and proposed 7 routes. The meta-GGA r²SCAN took a single point at each one's top, and relaxed the ends of the lowest 2, with all atoms free in a fixed lattice. It ran a climbing-image nudged elastic band of five inner images on 1 of them. The screened hybrid HSE06 then relaxed that route's ends and band again. The values in the double range-separated hybrid HISS are single points on HSE06's structures. The values in the GGA RPBE are single points on r²SCAN's structures. In this stack r²SCAN has rVV10 and HSE06 has D3(BJ), and the others have no dispersion. The periodic images of each stage's fitted dipole are removed by this study's own model of layered dielectrics. In the model that corrects for periodic images, the sheet has its bulk crystal's permittivities over one layer's spacing, and a further 0.6 Å of vacuum, with smoothed edges, parts it from the insulator on each side. That width was fitted to the far atoms' potentials in 58 charged states of such stacks with glasses, and in five with h-BN. Every functional's start, top and end were solved with a search for lower electronic states. This is one step at one site of one model, and another mechanism can be lower. The energies have no vibrations, tunnelling or temperature.", "known_errors": "Against 10 measured activation energies of H₂'s reaction with dangling bonds and of the H's loss, with zero-point terms, HSE06 was 0.35 eV off on average (16% of their size). That missed our marks, but beat predicting no change between like cases. The others' mean misses were: HISS 0.36 eV (17%), r²SCAN 0.39 eV (18%). At the Si and Ge of a channel, its barriers counted from H₂ in the gas were on average 0.33 eV too low (21%), and its energies to free an H atom 0.48 eV too high (18%). Some of the measured barriers count from H₂ dissolved in the oxide, which could move that first error by 0.1 eV (6%) either way. Those are all in Si, SiGe, SiC or SiO₂, and no other material's, passivant's or step's energy was checked. In 162 cases drawn at random, a wider search from another seed found a top over 0.1 eV lower in r²SCAN for 11, by up to 1.05 eV (65% of its barrier). In 124 cases, VASP's r²SCAN barrier on the same structures differed by 0.01 eV on average (0.9%). A site alone was relaxed once from the clean stack's structure, with no search for lower forms. ", "conventions": "The reaction energy is the end's less the start's. Each is this route's own local minimum, with the reactants or the products side by side, and their lowest form can lie well under it. Atoms keep their numbers in the clean stack, but for added ones and the site's own H, which follow those, and z runs across the layers. Each near atom is given in one periodic image, so a bond may cross the cell's edge. An IAO charge is an atom's charge in our DFT code's intrinsic atomic orbitals.", "bonds_in_HSE06": {"broken": ["Si71–Si75", "N184–H187"], "formed": ["Si71–N184", "Si75–H187"]}, "barrier_eV": {"HSE06": 1.38, "HISS": 1.44, "r²SCAN": 1.34, "RPBE": 1.62}, "reverse_barrier_eV": {"HSE06": 2.7, "HISS": 2.95, "r²SCAN": 2.73, "RPBE": 2.48}, "reaction_energy_eV": {"HSE06": -1.32, "HISS": -1.51, "r²SCAN": -1.39, "RPBE": -0.86}, "eV over the neutral site alone and NH₃ in the gas": {"start": {"HSE06": -1.04, "HISS": -0.68, "r²SCAN": -1.01, "RPBE": -0.51}, "top": {"HSE06": 0.34, "HISS": 0.76, "r²SCAN": 0.33, "RPBE": 1.1}, "end": {"HSE06": -2.36, "HISS": -2.19, "r²SCAN": -2.4, "RPBE": -1.38}}, "agreement_of_the_functionals": {"spread_of_the_barrier": "0.28 eV, or 20% of HSE06's barrier", "all_give_the_reaction_energy_one_sign": true}, "paths": {"HSE06": {"distance_along_it_angstrom": [0.0, 5.07, 10.67, 17.08, 20.63, 25.48, 28.87], "uncorrected_energy_eV": [0.0, 0.67, 0.55, 0.48, 1.39, -1.29, -1.31], "lengths_angstrom": {"Si71–Si75": [2.35, 2.36, 2.38, 2.39, 3.11, 3.9, 3.94], "Si71–N184": [5.33, 3.13, 2.04, 2.08, 1.86, 1.68, 1.68], "Si75–H187": [4.71, 3.46, 2.81, 3.15, 2.45, 1.47, 1.47], "N184–H187": [1.01, 1.01, 1.02, 1.01, 1.03, 3.18, 3.35]}}, "r²SCAN": {"distance_along_it_angstrom": [0.0, 4.88, 10.32, 16.5, 20.7, 24.96, 28.39], "uncorrected_energy_eV": [0.0, 0.62, 0.54, 0.6, 1.35, -1.31, -1.38], "lengths_angstrom": {"Si71–Si75": [2.36, 2.36, 2.39, 2.41, 3.21, 3.83, 3.94], "Si71–N184": [5.17, 3.32, 2.05, 2.07, 1.87, 1.69, 1.68], "Si75–H187": [4.69, 3.54, 2.84, 3.14, 2.68, 1.47, 1.47], "N184–H187": [1.02, 1.01, 1.02, 1.02, 1.02, 2.83, 3.37]}}}, "hydrogen's_vibrations_in_r²SCAN": {"moving_atoms_with_all_others_held": ["H187"], "harmonic_modes_per_cm": {"start": [898, 1229, 3396], "top": [1028, 1166, 3295], "end": [808, 834, 2248]}, "note": "The top's unstable mode needs atoms that are held here, so it isn't among these, and the top's zero-point term keeps a mode too many.", "zero_point_energy_to_add_eV": {"barrier": {"H": -0.002, "D": -0.001}, "reverse_barrier": {"H": 0.099, "D": 0.07}, "reaction_energy": {"H": -0.101, "D": -0.072}}}, "rates": {"about": "Estimates as (kT/h) exp(−barrier/kT), with any zero-point term above, and with no entropy or tunnelling. They are for atoms that already lie as at that end, so the supply of a reactant isn't in them. A barrier under 0.15 eV has none, nor has a path with no top between its ends, or an end that is held or that lies over a dip. The isotope ratio is from the harmonic partition functions of the modes above. An error of 0.1 eV is a factor of 18 at 125 °C, and of 6 at 400 °C.", "forward at 125 °C": {"log10_per_second": {"HSE06": -4.5, "HISS": -5.3, "r²SCAN": -4.0, "RPBE": -7.6}, "spread_in_decades": 3.6, "rate_over_that_with_D_for_every_moving_H": 1.0}, "forward at 400 °C": {"log10_per_second": {"HSE06": 2.8, "HISS": 2.4, "r²SCAN": 3.1, "RPBE": 1.0}, "spread_in_decades": 2.1, "rate_over_that_with_D_for_every_moving_H": 1.0}, "reverse at 125 °C": {"log10_per_second": {"HSE06": -22.5, "HISS": -25.7, "r²SCAN": -22.9, "RPBE": -19.7}, "spread_in_decades": 6.0, "rate_over_that_with_D_for_every_moving_H": 0.5}, "reverse at 400 °C": {"log10_per_second": {"HSE06": -7.8, "HISS": -9.7, "r²SCAN": -8.0, "RPBE": -6.2}, "spread_in_decades": 3.5, "rate_over_that_with_D_for_every_moving_H": 0.7}}, "electrons_in_HSE06": {"gap of monolayer MoS₂, eV": 2.12, "start": {"iao_charges": {"N184": -0.81, "H185": 0.32, "H186": 0.32, "H187": 0.33, "Si71": 1.36, "Si75": 1.38}, "localised orbitals over the valence edge of monolayer MoS₂": [{"eV": -2.25, "spin": "both", "filling": 1.0, "largest_shares": {"N184": 0.28, "O93": 0.1, "H177": 0.07, "H185": 0.04}}, {"eV": -1.62, "spin": "both", "filling": 1.0, "largest_shares": {"Si71": 0.16, "Si75": 0.15, "O141": 0.07, "O136": 0.06}}]}, "top": {"iao_charges": {"N184": -0.75, "H185": 0.35, "H186": 0.34, "H187": 0.31, "Si71": 1.71, "Si75": 0.92}, "localised orbitals over the valence edge of monolayer MoS₂": [{"eV": 1.34, "spin": "both", "filling": 1.0, "largest_shares": {"Si75": 0.4, "H187": 0.14, "O163": 0.08, "O98": 0.08}}]}, "end": {"iao_charges": {"N184": -0.99, "H185": 0.3, "H186": 0.31, "H187": -0.18, "Si71": 1.76, "Si75": 1.54}, "localised orbitals over the valence edge of monolayer MoS₂": [{"eV": -1.29, "spin": "both", "filling": 1.0, "largest_shares": {"N184": 0.46}}]}}, "ends_in_HSE06": {"start": [{"atom": "N184", "bonds_angstrom": {"H185": 1.013, "H187": 1.014, "H186": 1.014}, "bond_angles_degrees": [106.8, 107.0, 107.2]}, {"atom": "H185", "bonds_angstrom": {"N184": 1.013}}, {"atom": "H186", "bonds_angstrom": {"N184": 1.014}}, {"atom": "H187", "bonds_angstrom": {"N184": 1.014}}, {"atom": "Si71", "bonds_angstrom": {"O106": 1.62, "O136": 1.648, "O141": 1.666, "Si75": 2.355}, "bond_angles_degrees": [88.4, 101.0, 106.7, 107.9, 109.8, 138.9]}, {"atom": "Si75", "bonds_angstrom": {"O163": 1.618, "O124": 1.626, "O98": 1.661, "Si71": 2.355}, "bond_angles_degrees": [86.3, 106.0, 107.7, 109.0, 113.4, 129.5]}], "end": [{"atom": "N184", "bonds_angstrom": {"H186": 1.006, "H185": 1.006, "Si71": 1.68}, "bond_angles_degrees": [111.8, 119.0, 123.8]}, {"atom": "H185", "bonds_angstrom": {"N184": 1.006}}, {"atom": "H186", "bonds_angstrom": {"N184": 1.006}}, {"atom": "H187", "bonds_angstrom": {"Si75": 1.468}}, {"atom": "Si71", "bonds_angstrom": {"O106": 1.607, "O136": 1.639, "O141": 1.649, "N184": 1.68}, "bond_angles_degrees": [104.3, 106.4, 107.3, 109.4, 113.6, 116.1]}, {"atom": "Si75", "bonds_angstrom": {"H187": 1.468, "O163": 1.616, "O98": 1.629, "O124": 1.638}, "bond_angles_degrees": [104.6, 107.6, 107.6, 111.3, 112.4, 113.0]}]}, "near_atoms_in_HSE06_angstrom": {"start": {"H187": [-0.39, -5.43, 1.31], "Si71": [0.65, -1.16, 1.92], "Si75": [-1.44, -0.86, 0.88], "O136": [0.55, -0.06, 3.15], "O124": [-2.18, 0.51, 0.43], "S4": [-1.55, -0.47, -2.68], "S10": [1.61, -0.49, -2.65], "O156": [-1.43, 1.65, 2.58], "O141": [0.1, -2.62, 2.5], "O106": [2.2, -1.38, 1.5], "S13": [0.02, 2.26, -2.65], "O98": [-2.1, -1.28, 2.34], "Si60": [-2.5, 1.81, 1.37], "Si56": [-0.16, 1.35, 3.5], "O163": [-1.65, -2.08, -0.16], "H177": [-1.39, 3.72, 0.73], "O93": [-2.28, 3.21, 0.61], "O128": [0.93, 2.52, 3.2], "Si53": [-1.38, -2.48, 3.17], "H178": [-2.52, -2.39, -0.41], "Si67": [3.66, -1.74, 2.14], "O152": [-4.06, 1.75, 1.86], "O132": [-1.09, -2.1, 4.72], "Si59": [2.43, 2.63, 3.77], "S30": [-3.15, -3.23, -2.66], "O100": [-2.31, -3.8, 3.11], "S33": [-4.72, -0.49, -2.65], "H179": [-3.34, 4.62, 0.37], "S27": [1.62, 5.01, -2.64], "O134": [3.52, -2.06, 3.72], "O94": [3.73, -5.15, 0.16], "O101": [2.96, 4.09, 3.38], "O148": [-4.41, -2.36, 3.82], "H186": [0.43, 4.22, 1.75], "N184": [-0.11, 4.64, 1.0], "H185": [0.52, 4.77, 0.21]}, "top, those over 0.1 Å from the start": {"H187": [0.0, 0.0, 0.0], "Si71": [0.76, -1.16, 1.88], "Si75": [-2.11, -1.04, 0.68], "O136": [0.33, 0.0, 2.91], "O124": [-2.91, 0.42, 0.45], "S4": [-1.46, -0.67, -2.78], "S10": [1.72, -0.68, -2.83], "O156": [-1.65, 1.73, 2.41], "O141": [-0.02, -2.54, 2.25], "O106": [2.31, -1.56, 1.94], "S13": [0.13, 2.08, -2.78], "O98": [-2.27, -1.22, 2.38], "Si60": [-2.91, 1.71, 1.38], "Si56": [-0.4, 1.39, 3.35], "O163": [-3.25, -2.08, 0.05], "H177": [-2.78, 2.8, -0.52], "O93": [-2.74, 3.03, 0.42], "O128": [0.73, 2.54, 3.17], "Si53": [-1.44, -2.38, 3.09], "H178": [-3.04, -3.01, 0.05], "Si67": [3.81, -1.76, 2.49], "O152": [-4.33, 1.8, 2.16], "O132": [-0.97, -2.08, 4.62], "Si59": [2.18, 2.61, 3.89], "S30": [-3.05, -3.42, -2.79], "S33": [-4.64, -0.68, -2.77], "H179": [-3.38, 4.66, 0.51], "S27": [1.71, 4.84, -2.79], "O134": [3.74, -2.04, 4.08], "O94": [3.84, -4.61, -0.15], "O101": [2.79, 4.06, 3.69], "O148": [-4.46, -2.28, 3.92], "H186": [1.39, 10.24, -0.45], "N184": [0.97, 10.79, 0.3], "H185": [1.55, 11.61, 0.44]}, "end, those over 0.1 Å from the start": {"H187": [-2.48, -1.92, -0.14], "Si71": [0.75, -1.07, 1.8], "Si75": [-3.07, -1.03, 0.85], "O136": [0.37, -0.08, 3.06], "O124": [-2.71, 0.51, 0.41], "S4": [-1.37, -0.64, -2.68], "S10": [1.81, -0.64, -2.7], "O156": [-1.55, 1.67, 2.46], "O141": [-0.1, -2.45, 2.1], "O106": [2.3, -1.46, 1.74], "S13": [0.21, 2.1, -2.67], "O98": [-2.37, -1.21, 2.31], "Si60": [-2.72, 1.81, 1.38], "Si56": [-0.28, 1.35, 3.4], "O163": [-4.66, -1.28, 1.04], "H177": [-1.53, 3.38, 0.33], "O93": [-2.44, 3.17, 0.51], "O128": [0.81, 2.51, 3.15], "Si53": [-1.46, -2.38, 2.98], "H178": [-5.24, -1.26, 0.28], "Si67": [3.79, -1.72, 2.3], "O152": [-4.2, 1.91, 1.99], "O132": [-1.03, -2.07, 4.51], "Si59": [2.29, 2.64, 3.78], "S30": [-2.96, -3.39, -2.66], "O100": [-2.38, -3.72, 3.02], "S33": [-4.55, -0.65, -2.66], "H179": [-3.37, 4.7, 0.43], "S27": [1.8, 4.85, -2.67], "O134": [3.71, -2.04, 3.88], "O94": [3.72, -4.86, 0.0], "O101": [2.85, 4.1, 3.45], "H186": [-0.52, 11.0, 0.09], "N184": [0.4, 10.7, 0.36], "H185": [0.98, 10.53, -0.45]}}, "run_times": ["r²SCAN relaxation in our DFT code (183 atoms): 63 s on 16 vCPUs (AMD EPYC).", "r²SCAN single point with a search for lower states in our DFT code, 5 runs (182 to 186 atoms): 199 to 604 s each on 16 vCPUs (AMD EPYC, AMD EPYC 9R45, Intel Xeon).", "sketches of the reaction's routes from a model of springs: 5 s on 2 vCPUs (AMD EPYC).", "searches for saddles and their ends with a learned potential, and not DFT (186 atoms): 428 s on one shared H100.", "r²SCAN single point in our DFT code, 7 runs (186 atoms): 28 to 102 s each on 16 vCPUs (AMD EPYC, AMD EPYC 9755, Intel Xeon).", "r²SCAN relaxation of a reaction's end in our DFT code, 10 runs (182 to 186 atoms): 103 to 328 s each on 16 vCPUs (AMD EPYC, AMD EPYC 9755, Intel Xeon, Intel Xeon 6975P-C).", "search of the reaction's routes with the learned potential PET-MAD (186 atoms): 1,020 s on 16 vCPUs (Intel Xeon).", "r²SCAN elastic band in our DFT code (186 atoms): 2,745 s on 16 vCPUs (AMD EPYC).", "HSE06 relaxation in our DFT code (183 atoms): 453 s on 16 vCPUs (AMD EPYC).", "HSE06 single point with a search for lower states in our DFT code, 2 runs (182 to 183 atoms): 909 to 1,274 s each on 16 vCPUs (AMD EPYC).", "HSE06 relaxation of a reaction's end in our DFT code, 3 runs (182 to 186 atoms): 476 to 601 s each on 16 vCPUs (AMD EPYC, Intel Xeon, Intel Xeon 6975P-C).", "HSE06 elastic band in our DFT code (186 atoms): 5,252 s on 16 vCPUs (AMD EPYC).", "HSE06 single point with a search for lower states in our DFT code, 3 runs (186 atoms): 36 to 38 s each on one H100.", "HISS single point with a search for lower states in our DFT code, 3 runs (186 atoms): 57 to 59 s each on one H100.", "HISS single point with a search for lower states in our DFT code, 2 runs (182 to 183 atoms): 1,029 to 2,722 s each on 16 vCPUs (AMD EPYC, Intel Xeon).", "RPBE single point with a search for lower states in our DFT code, 5 runs (182 to 186 atoms): 52 to 95 s each on 16 vCPUs (AMD EPYC, AMD EPYC 9R45, Intel Xeon, Intel Xeon 6975P-C).", "r²SCAN displacements of hydrogen in our DFT code, 3 runs (186 atoms): 89 to 167 s each on 16 vCPUs (AMD EPYC, Intel Xeon)."]}